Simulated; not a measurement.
{"material": "P6₃/mmc MnSb(10-10) on P-42₁c Pd₄Se(100)", "family": "joints between two conductors", "design": {"substrate": "Pd4Se", "film": "MnSb", "fit": 1}, "method": "One abrupt interface between two stoichiometric slabs in vacuum, at 0 K, with the film strained to the substrate. Indices are on the axes of each space group's standard setting. Each crystal was relaxed beforehand in r²SCAN+rVV10 in VASP. The learned potential PET-MAD ranked its faces and endings, and with D3 chose the arrangement, and but for magnetic metals and some other magnets set the film's thinning and inner displacements and each slab's far face, which DFT holds as they are. r²SCAN+rVV10 in our DFT code (PAW, 480 eV, dipole correction) relaxed up to 6 Å on each side of the interface, and the same atoms of each slab alone, for up to three pairs of endings. The values are those of the pair with the highest work of separation less the cost of its two cuts, which is the potential's less what the bare slabs gain in DFT. That pair's bare substrate is then looked up in a table, made once beforehand, of the slabs that this library's calculations relaxed for the same cut of that face. The lowest in the same cell and on the same k-mesh is taken, unless one on another mesh, or in a smaller cell that tiles this one, is clearly lower. Any with more paired anions is passed over. The table's slab is run as it stands, in this cell and on this k-mesh, and here it's 0.25 J/m² lower than the search's own. So the work of separation, the substrate's bare levels and the contact potential are that slab's. The bare film is the search's own, and may not be its lowest.", "check_against_measurements": {"summary": "The works were compared with published values for 30 pairs. The 6 pairs of solid elements, whose values rest on estimated surface energies, were 0.27 J/m² off (root mean square), but the 24 of a metal on a carbide, nitride or boride, mostly measured as liquid drops and then raised by 28% (the median by which the solid metals' calculated surface energies exceed their liquids' measured surface tensions), were 1.3 J/m² too high on average, and their differences hardly beat predicting none (1.15 against 1.26 J/m²). The work functions of 41 faces, nearly all of elements, were 0.31 eV off, and 0.11 eV too low on average. Works between other compounds, and the distance, are unchecked. About a fifth of the library was added after this comparison: most of its magnets, ordered alloys and semimetals, every crystal of over 24 atoms, and those with Pr, Nd or a noble gas.", "properties": {"work of separation": {"bar": "missed, with an error in a change of 1.18 J/m², against a bar of 0.45 and 1.44 for predicting no change", "least_change_taken_as_resolved": "1.45 J/m²"}, "contact potential": {"bar": "missed, with an error in a change of 0.41 eV, against a bar of 0.30 and 0.82 for predicting no change", "least_change_taken_as_resolved": "0.45 eV"}}}, "warnings": ["r²SCAN often makes a magnetic metal's moments too large, as it may MnSb's.", "Nothing tests how far the two crystals would react in time, or whether this interface could be grown. Other faces, endings or oxygen contents can give very different values."], "caution": "Some of these results are doubtful; see the notes after them.", "substrate": {"formula": "Pd4Se", "space_group": "P-42_1c", "lattice_lengths_A": [5.255, 5.255, 5.677], "face": "(100)", "cells_in_the_ending": 1, "outer_planes_before_relaxing": "Pd, Pd₂ at 0.6 Å, Pd at 1.3 Å, Se at 2.0 Å", "on_the_relaxed_bare_face": "each element's outermost atom lies at a depth of 0.0 Å for Pd and 0.5 Å for Se", "bare_work_function_eV": 5.04}, "film": {"formula": "MnSb", "space_group": "P6_3/mmc", "lattice_lengths_A": [4.125, 4.125, 5.763], "face": "(10-10)", "cells_in_the_ending": 1, "outer_planes_before_relaxing": "Sb, Mn₂ at 1.2 Å, Sb at 2.4 Å", "on_the_relaxed_bare_face": "each element's outermost atom lies at a depth of 0.0 Å for Sb and 1.3 Å for Mn", "note": "The lattice lengths are the unstrained crystal's, and the bare levels the strained film's.", "bare_work_function_eV": 4.71}, "fit": "4 cells of MnSb(10-10) on 3 of Pd₄Se(100), with [0001] along [001], in 89.5 Å² and 139 atoms; the film is strained by −1.5% and −4.5% in the plane and +3.3% along its normal", "values": {"work_of_separation_J_per_m2": 2.79, "shortest_distance_across_A": 2.55, "contact_potential_eV": -0.33}, "standard_errors": {}, "definitions": {"work_of_separation_J_per_m2": "The energy to part the interface into two relaxed slabs, with the film still strained.", "shortest_distance_across_A": "The shortest distance between an atom of the substrate and one of the film.", "contact_potential_eV": "The film's work function less the substrate's, on the bare faces that join."}, "search": ["the learned potential PET-MAD, with D3's dispersion, relaxed 32 placings of 2 pairs of endings, and has a work of separation of 3.58 J/m² for this one, against its own bare slabs", "Pd₄Se ends, before relaxing and in one cell of its face, in Pd, Pd₂ at 0.6 Å, Pd at 1.3 Å, Se at 2.0 Å", "MnSb ends, before relaxing and in one cell of its face, in Sb, Mn₂ at 1.2 Å, Sb at 2.4 Å", "the potential has no spin, and was given V in place of Mn", "in the search, magnetic MnSb kept its bulk's structure throughout"], "other_endings": ["with Pd₄Se ending in Se, Pd at 0.7 Å, Pd₂ at 1.3 Å, Pd at 2.0 Å, the search's own cells rank 1.42 J/m² behind in the same DFT, and that pair was taken no further"], "bonding": "shortest distance across 2.55 Å (Sb–Pd, the film's atom first); contacts within 1.17 times their covalent radii and 0.7 Å of both atoms' shortest: Sb–Pd 27.9 per nm² at 2.55–3.00 Å, Mn–Pd 24.6 per nm² at 2.57–3.20 Å", "magnetism": ["bulk MnSb is ferromagnetic, with 3.8 µB on Mn and 3.7 µB for each formula unit, which came lowest from 6 collinear starts in VASP's r²SCAN before it was relaxed, by 80 meV for each magnetic atom; longer and non-collinear orders weren't tried, and the real crystal's may differ", "in our DFT code's spheres, which differ from VASP's, its magnetic atoms nearest the interface have 3.7 to 4.0 µB on Mn, against 3.9 µB on Mn at the bare face; inside the slab they have 3.7 µB on Mn", "with spins started as in the bulk, the joined cell has 117.7 µB, and its parts 116.2"], "moments_of_the_structures_atoms_bohr_magnetons": [-0.0, -0.0, -0.0, -0.0, -0.0, -0.0, -0.0, -0.0, -0.0, -0.0, 0.0, 0.0, -0.0, -0.01, 0.01, 0.0, 0.02, -0.0, 0.01, -0.01, 0.01, -0.02, 0.09, -0.0, 0.14, -0.0, -0.0, -0.01, -0.0, -0.0, -0.0, -0.0, -0.0, -0.0, 0.0, 0.0, -0.0, -0.0, -0.0, -0.01, 0.0, -0.01, -0.02, 0.0, -0.0, -0.01, -0.01, 0.12, -0.0, 0.1, -0.0, -0.0, -0.01, -0.0, -0.01, -0.0, -0.0, -0.0, -0.0, -0.0, -0.0, -0.01, 0.0, -0.01, -0.01, -0.0, 0.01, -0.01, -0.0, -0.0, 0.02, 0.03, 0.12, 0.01, 0.09, -0.19, 3.89, 3.89, -0.16, -0.16, 3.7, 3.7, -0.16, -0.15, 3.75, 3.71, -0.16, -0.16, 3.86, 4.0, -0.06, -0.19, 3.89, 3.89, -0.16, -0.16, 3.7, 3.7, -0.16, -0.15, 3.65, 3.67, -0.16, -0.14, 3.91, 3.91, -0.08, -0.19, 3.89, 3.89, -0.16, -0.16, 3.7, 3.69, -0.16, -0.15, 3.64, 3.68, -0.15, -0.16, 3.84, 3.73, -0.07, -0.19, 3.89, 3.89, -0.16, -0.16, 3.7, 3.7, -0.16, -0.16, 3.68, 3.7, -0.16, -0.17, 3.81, 3.79, -0.08], "structure": {"cell_A": [[0.0, 5.677, 0.0], [-15.765, 0.0, 0.0], [0.0, 0.0, 40.32]], "symbols": "Se Pd Pd Pd Pd Se Pd Pd Pd Pd Se Pd Pd Pd Pd Se Pd Pd Pd Pd Se Pd Pd Pd Pd Se Pd Pd Pd Pd Se Pd Pd Pd Pd Se Pd Pd Pd Pd Se Pd Pd Pd Pd Se Pd Pd Pd Pd Se Pd Pd Pd Pd Se Pd Pd Pd Pd Se Pd Pd Pd Pd Se Pd Pd Pd Pd Se Pd Pd Pd Pd Sb Mn Mn Sb Sb Mn Mn Sb Sb Mn Mn Sb Sb Mn Mn Sb Sb Mn Mn Sb Sb Mn Mn Sb Sb Mn Mn Sb Sb Mn Mn Sb Sb Mn Mn Sb Sb Mn Mn Sb Sb Mn Mn Sb Sb Mn Mn Sb Sb Mn Mn Sb Sb Mn Mn Sb Sb Mn Mn Sb Sb Mn Mn Sb", "substrate_atoms": 75, "positions_from_the_learned_potential_A": [[-7.85, 2.85, 6.75], [-6.61, 4.78, 7.6], [-5.97, 1.97, 8.01], [-8.55, 0.99, 8.2], [-9.17, 3.78, 8.57], [-10.47, 0.04, 9.37], [-6.72, 3.75, 10.11], [-7.17, 0.88, 10.65], [-9.82, 1.99, 10.79], [-9.3, 4.79, 11.32], [-7.88, 2.84, 12.03], [-6.47, 4.8, 12.7], [-5.93, 1.96, 13.24], [-8.56, 0.88, 13.44], [-9.08, 3.72, 14.01], [-10.46, 0.03, 14.67], [-6.67, 3.71, 15.4], [-7.21, 0.84, 15.92], [-9.85, 1.97, 16.17], [-9.28, 4.86, 16.71], [-7.9, 2.79, 17.28], [-6.92, 4.85, 18.3], [-6.34, 1.84, 18.95], [-10.9, 0.85, 18.51], [-8.95, 2.47, 19.78], [-2.59, 2.85, 6.75], [-1.35, 4.78, 7.6], [-0.71, 1.97, 8.01], [-3.3, 0.99, 8.2], [-3.91, 3.78, 8.57], [-5.21, 0.04, 9.37], [-1.47, 3.75, 10.11], [-1.92, 0.88, 10.65], [-4.57, 1.99, 10.79], [-4.05, 4.79, 11.32], [-2.63, 2.84, 12.03], [-1.22, 4.8, 12.7], [-0.67, 1.96, 13.24], [-3.3, 0.88, 13.44], [-3.92, 3.71, 14.0], [-5.26, 0.01, 14.68], [-1.45, 3.68, 15.17], [-2.04, 0.86, 15.8], [-4.68, 1.86, 16.31], [-4.29, 4.66, 16.77], [-2.59, 2.84, 17.15], [-1.11, 4.78, 17.57], [-1.24, 2.45, 19.78], [-3.12, 0.68, 18.54], [-4.01, 3.08, 19.2], [-13.1, 2.85, 6.75], [-11.86, 4.78, 7.6], [-11.22, 1.97, 8.01], [-13.81, 0.99, 8.2], [-14.42, 3.78, 8.57], [-15.72, 0.04, 9.37], [-11.98, 3.75, 10.11], [-12.43, 0.88, 10.65], [-15.08, 1.99, 10.79], [-14.56, 4.79, 11.32], [-13.14, 2.84, 12.03], [-11.73, 4.8, 12.7], [-11.18, 1.96, 13.24], [-13.81, 0.88, 13.44], [-14.32, 3.71, 13.92], [-0.03, 0.03, 14.63], [-11.82, 3.78, 15.36], [-12.39, 0.91, 15.93], [-15.12, 1.99, 16.07], [-14.37, 4.83, 16.38], [-13.06, 2.85, 17.2], [-11.05, 3.77, 18.48], [-12.83, 2.32, 19.9], [-14.89, 0.86, 18.6], [-14.81, 3.67, 18.78], [-7.0, 2.49, 33.57], [-8.97, 1.07, 32.34], [-8.97, 3.91, 32.34], [-10.94, 5.32, 31.11], [-8.97, 2.49, 29.88], [-10.94, 1.07, 28.66], [-10.94, 3.91, 28.66], [-8.97, 5.32, 27.43], [-7.0, 2.49, 26.2], [-8.97, 1.07, 24.97], [-8.97, 3.91, 24.97], [-10.94, 5.32, 23.74], [-8.97, 2.49, 22.51], [-7.0, 1.07, 21.28], [-7.0, 3.91, 21.28], [-8.97, 5.32, 20.05], [-10.94, 2.49, 33.57], [-12.91, 1.07, 32.34], [-12.91, 3.91, 32.34], [-14.88, 5.32, 31.11], [-12.91, 2.49, 29.88], [-14.88, 1.07, 28.66], [-14.88, 3.91, 28.66], [-12.91, 5.32, 27.43], [-10.94, 2.49, 26.2], [-12.91, 1.07, 24.97], [-12.91, 3.91, 24.97], [-14.88, 5.32, 23.74], [-12.91, 2.49, 22.51], [-10.94, 1.07, 21.28], [-10.94, 3.91, 21.28], [-12.91, 5.32, 20.05], [-14.88, 2.49, 33.57], [-1.08, 1.07, 32.34], [-1.08, 3.91, 32.34], [-3.06, 5.32, 31.11], [-1.08, 2.49, 29.88], [-3.06, 1.07, 28.66], [-3.06, 3.91, 28.66], [-1.08, 5.32, 27.43], [-14.88, 2.49, 26.2], [-1.08, 1.07, 24.97], [-1.08, 3.91, 24.97], [-3.06, 5.32, 23.74], [-1.08, 2.49, 22.51], [-14.88, 1.07, 21.28], [-14.88, 3.91, 21.28], [-1.08, 5.32, 20.05], [-3.06, 2.49, 33.57], [-5.03, 1.07, 32.34], [-5.03, 3.91, 32.34], [-7.0, 5.32, 31.11], [-5.03, 2.49, 29.88], [-7.0, 1.07, 28.66], [-7.0, 3.91, 28.66], [-5.03, 5.32, 27.43], [-3.06, 2.49, 26.2], [-5.03, 1.07, 24.97], [-5.03, 3.91, 24.97], [-7.0, 5.32, 23.74], [-5.03, 2.49, 22.51], [-3.06, 1.07, 21.28], [-3.06, 3.91, 21.28], [-5.03, 5.32, 20.05]], "relaxed_positions_A": [[-7.85, 2.85, 6.75], [-6.61, 4.78, 7.6], [-5.97, 1.97, 8.01], [-8.55, 0.99, 8.2], [-9.17, 3.78, 8.57], [-10.47, 0.04, 9.37], [-6.72, 3.75, 10.11], [-7.17, 0.88, 10.65], [-9.82, 1.99, 10.79], [-9.3, 4.79, 11.32], [-7.88, 2.84, 12.03], [-6.47, 4.8, 12.7], [-5.93, 1.96, 13.24], [-8.56, 0.88, 13.44], [-9.09, 3.74, 14.0], [-10.5, -0.01, 14.66], [-6.65, 3.73, 15.36], [-7.22, 0.86, 15.86], [-9.85, 1.97, 16.05], [-9.22, 4.86, 16.69], [-7.89, 2.77, 17.23], [-6.61, 4.79, 18.13], [-6.21, 1.88, 18.8], [-11.03, 0.99, 18.31], [-8.93, 2.45, 19.72], [-2.59, 2.85, 6.75], [-1.35, 4.78, 7.6], [-0.71, 1.97, 8.01], [-3.3, 0.99, 8.2], [-3.91, 3.78, 8.57], [-5.21, 0.04, 9.37], [-1.47, 3.75, 10.11], [-1.92, 0.88, 10.65], [-4.57, 1.99, 10.79], [-4.05, 4.79, 11.32], [-2.63, 2.84, 12.03], [-1.22, 4.8, 12.7], [-0.67, 1.96, 13.24], [-3.3, 0.88, 13.44], [-3.89, 3.7, 13.98], [-5.24, 0.01, 14.66], [-1.43, 3.7, 15.22], [-1.98, 0.85, 15.82], [-4.65, 1.91, 16.2], [-4.12, 4.74, 16.67], [-2.6, 2.81, 17.18], [-1.18, 4.75, 17.72], [-1.28, 2.66, 19.99], [-3.14, 0.83, 18.61], [-3.98, 3.4, 19.2], [-13.1, 2.85, 6.75], [-11.86, 4.78, 7.6], [-11.22, 1.97, 8.01], [-13.81, 0.99, 8.2], [-14.42, 3.78, 8.57], [-15.72, 0.04, 9.37], [-11.98, 3.75, 10.11], [-12.43, 0.88, 10.65], [-15.08, 1.99, 10.79], [-14.56, 4.79, 11.32], [-13.14, 2.84, 12.03], [-11.73, 4.8, 12.7], [-11.18, 1.96, 13.24], [-13.81, 0.88, 13.44], [-14.34, 3.72, 13.93], [0.0, 0.01, 14.63], [-11.91, 3.75, 15.39], [-12.45, 0.9, 15.84], [-15.12, 1.99, 16.03], [-14.43, 4.8, 16.47], [-13.13, 2.76, 17.28], [-11.09, 3.8, 18.4], [-12.76, 2.39, 20.12], [-14.93, 0.96, 18.63], [-14.78, 3.73, 18.94], [-6.96, 2.63, 33.63], [-8.94, 1.21, 32.4], [-8.94, 4.05, 32.4], [-10.91, 5.46, 31.17], [-8.94, 2.63, 29.94], [-10.91, 1.21, 28.71], [-10.91, 4.05, 28.71], [-8.94, 5.46, 27.48], [-6.96, 2.63, 26.25], [-8.93, 1.18, 25.01], [-8.93, 4.05, 25.01], [-10.89, 5.44, 23.67], [-8.92, 2.62, 22.63], [-7.14, 1.09, 21.26], [-6.97, 3.88, 20.97], [-8.97, 5.34, 19.42], [-10.91, 2.63, 33.63], [-12.88, 1.21, 32.4], [-12.88, 4.05, 32.4], [-14.85, 5.46, 31.17], [-12.88, 2.63, 29.94], [-14.85, 1.21, 28.71], [-14.85, 4.05, 28.71], [-12.88, 5.46, 27.48], [-10.91, 2.63, 26.25], [-12.84, 1.17, 25.05], [-12.86, 4.07, 25.04], [-14.83, 5.49, 23.79], [-12.79, 2.59, 22.74], [-10.74, 1.09, 21.23], [-10.81, 3.96, 21.18], [-12.84, 5.38, 19.85], [-14.85, 2.63, 33.63], [-1.05, 1.21, 32.4], [-1.05, 4.05, 32.4], [-3.02, 5.46, 31.17], [-1.05, 2.63, 29.94], [-3.02, 1.21, 28.71], [-3.02, 4.05, 28.71], [-1.05, 5.46, 27.48], [-14.85, 2.63, 26.25], [-1.05, 1.2, 25.07], [-1.05, 4.07, 25.06], [-3.04, 5.51, 23.82], [-1.04, 2.64, 22.74], [-14.83, 1.22, 21.38], [-14.79, 4.06, 21.49], [-1.06, 5.49, 20.16], [-3.02, 2.63, 33.63], [-4.99, 1.21, 32.4], [-4.99, 4.05, 32.4], [-6.96, 5.46, 31.17], [-4.99, 2.63, 29.94], [-6.96, 1.21, 28.71], [-6.96, 4.05, 28.71], [-4.99, 5.46, 27.48], [-3.02, 2.63, 26.25], [-5.05, 1.19, 25.03], [-5.02, 4.05, 25.01], [-6.98, 5.41, 23.66], [-5.11, 2.61, 22.64], [-3.07, 1.28, 21.42], [-3.08, 4.1, 21.51], [-5.03, 5.59, 20.11]], "largest_force_eV_per_A": 0.077}, "notes_on_the_results": {"warnings": ["The joined cell has rearranged, moving an atom of Pd in Pd₄Se by 2.5 Å, and another search could end elsewhere.", "Alone, the slab of Pd₄Se has rearranged, moving an atom of Pd by 3.1 Å. Its bare levels are that slab's, and the work is measured against it.", "The method joins the film to the table's slab again only where under 0.5 J/m² of work is left, so this joined cell is the search's own, and may not be the lowest. A lower one would have a higher work, and could have another line-up and dipole.", "The comparison with measurements had each search's own bare slabs and joined cell, so it doesn't test a work that is found this way."]}, "run_times": ["structure search with the learned potential PET-MAD and D3 (139 atoms): 299 s on 16 vCPUs (AMD EPYC).", "r²SCAN+rVV10 relaxation of a slab in our DFT code, 2 runs (139 atoms): 867 to 3,804 s each on 60 vCPUs (Intel Xeon).", "r²SCAN+rVV10 single point of a slab in our DFT code, 2 runs (139 atoms): 635 to 969 s each on 60 vCPUs (Intel Xeon).", "r²SCAN+rVV10 relaxation of a slab in our DFT code, 6 runs (64 to 139 atoms): 298 to 4,257 s each on 16 vCPUs (Intel Xeon).", "r²SCAN+rVV10 single point of a slab in our DFT code, 3 runs (64 to 75 atoms): 109 to 318 s each on 16 vCPUs (Intel Xeon).", "r²SCAN+rVV10 relaxation of a slab in our DFT code, with no result as it stopped with an error, 4 runs: 1,776 to 3,424 s each on 16 vCPUs (Intel Xeon).", "r²SCAN+rVV10 single point of the table's slab in our DFT code (75 atoms): 114 s on 16 vCPUs (AMD EPYC)."]}